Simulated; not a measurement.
{"formula": "SrPt2In5", "space_group": "Immm", "property": "orbital make-up of the electronic states", "method": {"name": "r²SCAN, with Löwdin's projections of the states", "program": "our DFT code", "known_error": "In our tests on 61 crystals, our DFT code and VASP agreed within 0.05 eV on a centre and 1 point on a share nine times in ten, but another choice of orbitals often changes a share by 10 to 60% of itself, and typically moves a centre by 0.1 eV, or by 0.3 for an early metal's d and 0.7 for a metal's p."}, "notes": ["Our DFT code projects the states on free atoms' orbitals, made orthogonal by Löwdin's method, and our own script averages over energy, so counts and shares are approximate.", "A shell's centre is the mean energy of the middle 80% of its filled states, over all its element's atoms, and its marks are the means around their 10% and 90% points. Its count includes its share of the bonds, so a formally empty shell has one too.", "Energies are from the Fermi level, and states are counted down to −12 eV, or −17 for In 5s and In 5p. A shell may have gaps between its marks, so its centre is a mean and needn't be a level. Weight in a distant band can pull a mark far out, and the centre too.", "Densities of states are of both spins, and are converged to about 5%, except beside narrow peaks and in dips. Those at the Fermi level are averaged over about 0.1 eV, so beside a steep edge they take in its tail.", "The rest of the states lies in shells that aren't named, such as most elements' outer s, or in no orbital, as between the atoms. Most metals' empty p shells aren't projected on, so their neighbours' counts and shares take in part of that weight.", "The empty d shell of Sr is projected on for the shares, and not for the counts.", "The d shell of Sr is wide enough to take in part of the neighbours' states, so its weight at the Fermi level can be too high.", "These states are calculated without spin–orbit coupling, which would split In 5p and Pt 5d."], "values": {"filled_shells": {"Pt 5d": {"electrons_per_atom": 9.1, "centre_eV": -3.43, "lower_mark_eV": -4.8, "upper_mark_eV": -1.9}, "In 5s": {"electrons_per_atom": 1.1, "centre_eV": -5.79, "lower_mark_eV": -9.0, "upper_mark_eV": -1.6}, "In 5p": {"electrons_per_atom": 2.1, "centre_eV": -3.4, "lower_mark_eV": -7.7, "upper_mark_eV": -0.6}}, "states_at_the_fermi_level_per_eV_per_atom": 0.27, "mean_states_per_eV_per_atom_in_ranges_from_the_fermi_level": {"−1.5 to 0 eV": 0.43, "−0.3 to 0 eV": 0.32, "0 to 0.3 eV": 0.25, "0 to 1.5 eV": 0.29}, "shares_at_the_fermi_level_percent": {"In 5p": 56, "Pt 5d": 16, "Sr 4d": 10, "In 5s": 10, "the rest": 8}, "states_at_the_fermi_level_per_eV_per_atom_of_its_element": {"Sr 4d": 0.23, "Pt 5d": 0.17, "In 5s": 0.042, "In 5p": 0.24}}, "structure": {"cell": {"a": 4.359, "b": 8.067, "c": 10.746}, "sites": [["Sr", "2a", 0, 0, 0], ["Pt", "4j", 0.5, 0, 0.255], ["In", "2d", 0.5, 0, 0.5], ["In", "8l", 0, 0.1948, 0.3469]], "relaxed_in": "r²SCAN", "starting_structure": "a calculated one from the Alexandria database"}, "ground_state": {"method": "r²SCAN", "program": "our DFT code", "energy_above_hull_meV_per_atom": 24, "magnetic_order": "none"}, "notes_on_the_results": {"notes": ["Within 1.5 eV of the Fermi level the density of states, per eV and atom and averaged over about 0.1 eV, is highest (0.52) at −1.15 eV. Within 1.5 eV of the Fermi level it is lowest (0.25) at +1.40 eV."]}, "run_times": {"this_property": ["Our DFT code, r²SCAN single point with density of states, 2 runs (8 atoms, 9×9×9 k-mesh, 17×17×17 k-mesh for the density of states): 49 to 58 s each on 16 vCPUs (AMD EPYC).", "Of these, the runs added for the analysis of the shells (methods run: r²SCAN) used 15 vCPU-minutes.", "Of these, the runs added for the analysis of the Fermi level (methods run: r²SCAN) used 13 vCPU-minutes.", "A calculation may also rest on runs that weren't added for it."]}}